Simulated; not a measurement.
{"formula": "CrF4", "space_group": "P2_1/c", "property": "a calculation that gave no result", "of": {"calculation": "magnetocrystalline anisotropy", "settings": {"functional": "r2SCAN", "self-consistent": false}}, "method": {"name": "magnetocrystalline anisotropy, for the crystal as relaxed in r²SCAN+U+rVV10 (U = 1 eV on Cr)", "program": "dft"}, "notes": ["The remaining notes are on the crystal's structure and ground state.", "In our tests on five chlorides and bromides, the gap in r²SCAN with a U was up to 1.5 eV too narrow. We have tested no fluoride, whose gap may be several eV too narrow.", "r²SCAN+U+rVV10 can choose the wrong magnetic order, or give one to a crystal that really has none."], "caution": "The crystal's structure or ground state is in some doubt; see the notes after the results.", "structure": {"cell": {"a": 5.166, "b": 4.771, "c": 5.232, "beta": 116.81}, "sites": [["Cr", "2a", 0, 0, 0], ["F", "4e", 0.1148, 0.1883, 0.358], ["F", "4e", 0.3451, 0.6396, 0.6249]], "relaxed_in": "r²SCAN+U+rVV10 (U = 1 eV on Cr)", "starting_structure": "a calculated one from the Open Quantum Materials Database"}, "ground_state": {"method": "r²SCAN+U+rVV10", "program": "dft", "energy_above_hull_meV_per_atom": 40, "magnetic_order": "ferromagnetic", "kind_of_order_is_decided_in_this_method": false}, "notes_on_the_results": {"notes": ["The anisotropy is not settled, since spin–orbit coupling cants the spins or mixes the levels too strongly for second variation to hold. Second variation gives K = 0.76 MJ/m³, which isn't given as a value. Spin–orbit coupling is added to the collinear state by second variation. In r²SCAN the spin moments within atomic spheres are Cr 1.58 μB. This calculation leaves out the U, so its moments and gap differ from the ground state's. The net spin moment gives μ₀M = 0.40 T. Without spin–orbit coupling, and on a rough k-mesh, the gap is about 0.5 eV. The finest k-mesh has 1,008 points, with 74 empty bands and a smearing of 0.05 eV.", "The remaining notes are on the crystal's structure and ground state.", "The crystal lies 40 meV per atom above another structure of this formula, a measured one (COD 1535142) in space group C2/c.", "The magnetic order is undecided, since the lowest states are too close to rank with confidence.", "The gap depends on the order: in r²SCAN+U+rVV10 and on the same k-points, another state, with opposed spins and no net moment, has a gap that is 0.10 eV wider."]}, "run_times": {"this_calculation": ["r²SCAN single point with force-theorem magnetic anisotropy (10 atoms, 126 k-points, spin-polarised): 50 s on 4 vCPUs (AMD EPYC).", "r²SCAN single point with force-theorem magnetic anisotropy (10 atoms, 126 k-points, 1,008-point k-mesh for the non-self-consistent bands, spin-polarised): 74 s on 16 vCPUs (Intel Xeon).", "pymatgen, Ewald sums of magnetic dipoles: 1 s on 4 vCPUs (AMD EPYC).", "Together these used 23 vCPU-minutes."]}}